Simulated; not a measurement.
{"formula": "YCl3", "space_group": "C2/m", "property": "relaxed structure and ground state", "method": {"name": "B3LYP", "program": "dft", "in_general": "The crystal is relaxed with density functional theory in a plane-wave PAW code, using B3LYP, a hybrid functional that was fitted to molecules, with a fifth of exact exchange, with spin. DFT starts from a learned potential's guess (PET-MAD or PET-OMat) where that lies near the starting structure, and from the starting structure too where the guess goes far. A few collinear magnetic orders are tried wherever a moment survives, and the relaxation keeps the starting symmetry unless such an order lowers it. All this is at 0 K, for perfectly ordered crystals, without zero-point energy, spin–orbit coupling, a Hubbard U or long-range dispersion forces. Here r²SCAN relaxes each crystal first and searches its magnetic orders. B3LYP then relaxes it again on a coarser k-mesh, and its energy is corrected to the usual mesh by the change that r²SCAN shows between the two. In HSE06, where we tested it, that leaves an error of about 2 meV per atom in an insulator, and up to 20 in a metal. Where both functionals give a crystal no moments and a gap of over 0.15 eV, and r²SCAN shows that the coarser mesh displaces its structure, that is corrected in the same way."}, "caution": "Some of these results are doubtful; see the notes after them.", "structure": {"cell": {"a": 7.063, "b": 12.234, "c": 9.918, "beta": 103.94}, "sites": [["Y", "4g", 0, 0.1667, 0], ["Cl", "4i", 0.1746, 0, 0.1556], ["Cl", "8j", 0.2583, 0.189, 0.8444]], "relaxed_in": "B3LYP", "starting_structure": "a measured one from the Crystallography Open Database", "before_relaxation": {"space_group": "C2/m", "cell": {"a": 6.92, "b": 11.94, "c": 6.44, "beta": 111}, "sites": [["Y", "4g", 0, 0.166, 0], ["Cl", "4i", 0.211, 0, 0.247], ["Cl", "8j", 0.229, 0.179, 0.76]]}}, "values": {"volume_Å3_per_atom": 51.99, "density_g_per_cm3": 1.56, "formation_energy_eV_per_atom": -2.606, "band_gap_eV": 6.85, "least_direct_gap_eV": 6.86, "magnetic_order": "none"}, "measured": ["The calculation began from the structure of COD 1528118 (Templeton and Carter, Journal of Physical Chemistry 58, 940, 1954)."], "notes_on_the_results": {"notes": ["Relaxed YCl₃: space group C2/m, 8 atoms in the primitive cell, 51.99 Å³ per atom, 1.56 g/cm³", "Neighbours: Y has 6 Cl at 2.67 Å [YCl₆ octahedron, angles 81 to 97°]. Cl1 has 2 Y at 2.67 Å (99° apart). Cl2 has 2 Y at 2.67 Å (99° apart).", "The strongest bonds, judged by their lengths, form layers, and the shortest contact between those is Cl–Cl at 6.93 Å.", "Formation energy: −2.606 eV per atom, from hcp Y (space group P6_3/mmc, antiferromagnetic in the lowest state that our search found in B3LYP, unlike the real metal) and Cl₂ molecules.", "Magnetism: no moments.", "r²SCAN had relaxed the crystal to 32.09 Å³ per atom.", "Band gap (B3LYP): 6.85 eV, indirect, from the zone-boundary point k = (0.5, 0.5, 0) to a point near k = (0.58, 0, −0.33). The least direct gap is 6.86 eV, at the zone-boundary point k = (0, 1, 0). On this structure r²SCAN's gap is 5.66 eV, from a point near k = (0.36, 0.33, −0.13) to a point near k = (0.58, 0, −0.33), and its least direct gap is 5.68 eV. Here k is in the reciprocal axes of the conventional cell."], "on_the_method": {"caveats": ["Its layers, chains or molecules are all but unbound in this functional, so its volume probably depends on where the relaxation stopped."]}}, "run_times": {"this_calculation": ["r²SCAN single point, 3 runs (8 atoms): from 5 s (12 k-points) to 12 s (36 k-points, spin-polarised) on 4 vCPUs (AMD EPYC), summing to 28 s.", "r²SCAN relaxation (8 atoms, 36 k-points, 6 steps): 11 s on 4 vCPUs (AMD EPYC).", "r²SCAN relaxation (8 atoms, 180 k-points, 2 steps): 17 s on 16 vCPUs (Intel Xeon).", "B3LYP relaxation, 2 runs (8 atoms): 9 s (12 k-points, 2 steps) and 50 s (18 k-points, 17 steps) on 16 vCPUs (AMD EPYC).", "r²SCAN single point with band energies, 2 runs (8 atoms, 24 k-points): 8 s (bands at 69 k-points) and 8 s (bands at 73 k-points) on 16 vCPUs (Intel Xeon).", "B3LYP single point with band energies (8 atoms, 12 k-points, bands at 6 k-points): 13 s on 16 vCPUs (Intel Xeon).", "Together these used 31 vCPU-minutes."]}}